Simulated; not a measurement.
{"formula": "I", "space_group": "Cmce", "property": "relaxed structure and ground state", "method": {"name": "BEEF-vdW", "program": "VASP 6.6.1", "in_general": "The crystal is relaxed with density functional theory in VASP, a plane-wave PAW code, using BEEF-vdW, a nonlocal van der Waals functional that was trained on molecules, solids and surfaces, with spin. DFT starts from a learned potential's guess (PET-MAD or PET-OMat) where that lies near the starting structure, and from the starting structure too where the guess goes far. A few collinear magnetic orders are tried wherever a moment survives, and the relaxation keeps the starting symmetry unless such an order lowers it. All this is at 0 K, for perfectly ordered crystals, without zero-point energy, spin–orbit coupling or a Hubbard U. VASP gives the energies, forces and stresses, and our own optimiser moves the atoms and the cell, with the stress corrected for the finite cutoff.", "caveats": ["Spin–orbit coupling, which is left out, may narrow this gap. In our tests on 207 iodides, pooled over methods from PBE and r²SCAN to hybrids and G₀W₀, it took 0.2 eV off the gap in the median, and up to 0.5."]}, "structure": {"cell": {"a": 8.283, "b": 4.867, "c": 9.913}, "sites": [["I", "8f", 0, 0.1521, 0.1196]], "relaxed_in": "BEEF-vdW", "starting_structure": "a measured one from the Crystallography Open Database", "before_relaxation": {"space_group": "Cmce", "cell": {"a": 7.255, "b": 4.795, "c": 9.78}, "sites": [["I", "8f", 0, 0.15, 0.117]]}}, "values": {"volume_Å3_per_atom": 49.95, "density_g_per_cm3": 4.22, "formation_energy_eV_per_atom": 0.0, "band_gap_eV": 1.17, "least_direct_gap_eV": 1.2, "magnetic_order": "none"}, "measured": ["Measured at an unlisted temperature: a = 7.255 Å, b = 4.795 Å and c = 9.780 Å (Harris et al., Journal of the American Chemical Society, 1928; COD 1010091). Cells that old were often given in kX units, and so may be 0.2% too short. The relaxed volume is 17.5% larger. In the measured cell, the relaxed fractional coordinates put every atom within 0.03 Å of its measured place."], "notes_on_the_results": {"notes": ["Relaxed I: space group Cmce, 4 atoms in the primitive cell, 49.95 Å³ per atom, 4.22 g/cm³", "Neighbours: I has 1 I at 2.80 Å.", "The strongest bonds, judged by their lengths, form separate I₂ groups, and the shortest contact between those is I–I at 3.55 Å.", "Formation energy: 0.000 eV per atom, from solid I₂ (space group Cmce).", "Magnetism: no moments survive from a start with parallel spins.", "Band gap (BEEF-vdW): 1.17 eV, indirect, from Γ to a point near k = (1, 0.06, 0). The least direct gap is 1.20 eV, at Γ. Spin–orbit coupling, which is left out, may narrow this gap. In our tests on 207 iodides, pooled over methods from PBE and r²SCAN to hybrids and G₀W₀, it took 0.2 eV off the gap in the median, and up to 0.5. Here k is in the reciprocal axes of the conventional cell."]}, "run_times": {"this_calculation": ["VASP, BEEF-vdW single point (4 atoms, 32 k-points, spin-polarised, light settings): 21 s on 16 vCPUs (AMD EPYC).", "The learned potential PET-OMat, finite-difference Hessian to precondition DFT's relaxation, 7 runs (4 atoms): 8 to 11 s each on 4 vCPUs (AMD EPYC), summing to 64 s.", "VASP, BEEF-vdW relaxation, 7 runs (4 atoms): from 62 s (108 k-points, 3 steps) to 2.7 min (24 k-points, 6 steps) on 16 vCPUs, summing to 13 min.", "VASP, BEEF-vdW single point with band energies (4 atoms, 48 k-points, bands at 147 k-points): 59 s on 16 vCPUs (Intel Xeon).", "Together these used 3.9 vCPU-hours."]}}